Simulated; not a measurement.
{"formula": "Sn2VF6", "space_group": "C2/m", "property": "one free layer's structure and bands, and the energy to peel it off the crystal", "method": {"name": "r²SCAN+U+rVV10 (U = 1 eV on V), with HSE06 for the gap that is marked so", "program": "dft", "known_error": "Layers with moments or a Hubbard U are all but untested against measurement, and in our tests of r²SCAN+rVV10 on others its exfoliation energies lay within the wide scatter of measurements for three crystals and 35% under the one measurement for a fourth, the gaps of 11 monolayers were on average a fifth narrower than tunnelling spectra give on a substrate (which itself narrows them), and the ionisation energies of three dichalcogenides were within 0.15 eV of the usual values on a substrate, so that with the narrow gaps their affinities came out 0.4 to 0.6 eV too large, while wide-gap BN's ionisation energy was 1.5 eV too small. Those tests were all without HSE06."}, "notes": ["The gap is called direct or indirect in the zone of the layer's magnetic cell.", "X lies along the layer's a, and Y along its b.", "The layer's gap and levels depend on the Hubbard U, and on the program: in our tests on three such layers, two programs' gaps differed by 0.03 to 0.5 eV.", "The layer's other figures leave out spin–orbit coupling.", "The free layer keeps the order of spins that it has within the crystal, and no other was tried.", "The shortest contact between the crystal's layers is F–F.", "The layer was relaxed with about 14 Å of vacuum between its images, keeping its symmetry, and wasn't tested for distortions or unstable vibrations. Its cell is converged to about 0.3% by its stress, with any steps made between relaxations in fixed cells.", "The space group and the ground state are the bulk crystal's, as are the sizes of the errors in the later notes, though their warnings about the method hold for the layer too.", "The remaining notes are on the crystal's structure and ground state.", "In our tests on five chlorides and bromides, the gap in r²SCAN with a U was up to 1.5 eV too narrow. We have tested no fluoride, whose gap may be several eV too narrow.", "r²SCAN+U+rVV10 can choose the wrong magnetic order, or give one to a crystal that really has none."], "caution": "Some of these results are doubtful; see the notes after them.", "structure": {"free_layer": {"layer_group_in_its_standard_setting": "c2/m11", "cell": {"a": 3.464, "b": 17.236, "gamma": 90.0}, "columns": ["element", "x", "y", "height_Å", "moment_within_its_sphere_μB"], "atoms": [["Sn", 0.0, 0.174, -1.063, 0.0], ["Sn", 0.5, 0.674, -1.063, 0.0], ["Sn", 0.0, 0.826, 1.063, 0.0], ["Sn", 0.5, 0.326, 1.063, 0.0], ["V", 0.0, 0.5, 0.0, 2.27], ["V", 0.5, 0.0, 0.0, -2.27], ["F", 0.0, 0.029, -1.132, -0.01], ["F", 0.5, 0.529, -1.132, 0.01], ["F", 0.0, 0.7728, -0.855, 0.0], ["F", 0.5, 0.2727, -0.855, 0.0], ["F", 0.0, 0.379, -0.077, 0.01], ["F", 0.5, 0.879, -0.077, -0.01], ["F", 0.0, 0.621, 0.077, 0.01], ["F", 0.5, 0.121, 0.077, -0.01], ["F", 0.0, 0.2273, 0.855, 0.0], ["F", 0.5, 0.7272, 0.855, 0.0], ["F", 0.0, 0.971, 1.132, -0.01], ["F", 0.5, 0.471, 1.132, 0.01]], "relaxed_in": "r²SCAN+U+rVV10 (U = 1 eV on V)"}, "bulk_crystal": {"cell": {"a": 9.569, "b": 3.455, "c": 8.131, "beta": 102.05}, "sites": [["Sn", "4i", 0.2104, 0, 0.6936], ["V", "2a", 0, 0, 0], ["F", "4i", 0.1334, 0, 0.2354], ["F", "4i", 0.3514, 0, 0.5163], ["F", "4i", 0.3787, 0, 0.0309]], "relaxed_in": "r²SCAN+U+rVV10 (U = 1 eV on V)", "starting_structure": "a calculated one from the Alexandria database"}}, "values": {"exfoliation_energy_meV_per_Å2": 23.6, "exfoliation_energy_meV_per_atom": 77, "exfoliation_energy_without_relaxing_the_layer_meV_per_Å2": 31.5, "layer_band_gap_eV": 1.77, "layer_gap_is_direct": null, "layer_least_direct_gap_eV": 1.86, "layer_least_direct_gap_at": "S", "layer_band_gap_hse06_eV": 2.46, "layer_band_gap_with_spin_orbit_eV": 1.75, "layer_ionisation_energy_eV": 4.4, "layer_electron_affinity_eV": 2.62, "layer_magnetic_order": "antiferromagnetic", "layer_thickness_between_outermost_nuclei_Å": 2.26, "layer_strain_when_freed_percent": {"least": 0.3, "greatest": 1.0}, "layer_spacing_in_the_crystal_Å": 4.46, "shortest_contact_between_layers_Å": 2.91}, "ground_state": {"method": "r²SCAN+U+rVV10", "program": "dft", "energy_above_hull_meV_per_atom": 105, "magnetic_order": "antiferromagnetic", "kind_of_order_is_decided_in_this_method": false}, "notes_on_the_results": {"notes": ["The layer's gap comes out indirect, with its valence top at Y and its conduction bottom at S, but by under 0.1 eV, too little for the method to settle.", "In HSE06, by the DFT code, at the same positions and without spin–orbit coupling, the layer's gap is 2.46 eV. The crystal's gap in HSE06 is 2.27 eV.", "In the DFT code's r²SCAN+U+rVV10, the layer's gap is 1.75 eV with spin–orbit coupling and 1.77 eV without. The run with the coupling was started with the spins along the layer's normal.", "The cell given is the layer's magnetic one, with 2 times the area of its chemical cell.", "The remaining notes are on the crystal's structure and ground state.", "The magnetic order is undecided, since the lowest states are too close to rank with confidence.", "The gap depends on the order: in r²SCAN+U+rVV10 and on the same k-points, another state, with a net moment of 3.0 μB per formula unit, has a gap that is 0.12 eV narrower."]}, "run_times": {"this_property": ["r²SCAN+U+rVV10 single point, 10 runs (18 atoms, spin-polarised): from 10 s (84 k-points) to 16 s (14 k-points, cell with vacuum) on 16 vCPUs (AMD EPYC), summing to 2.0 min.", "r²SCAN+U+rVV10 relaxation in a fixed cell, 4 runs (18 atoms, 14 k-points, spin-polarised, cell with vacuum): from 17 s to 27 s (both of those: 6 steps) on 16 vCPUs (AMD EPYC), summing to 92 s.", "r²SCAN+U+rVV10 single point with band energies, 5 runs (18 atoms, spin-polarised): from 21 s (6 k-points, bands at 13 k-points) to 41 s (14 k-points, bands at 35 k-points, cell with vacuum) on 16 vCPUs (AMD EPYC), summing to 2.7 min.", "HSE06 single point with band energies (18 atoms, 6 k-points, bands at 4 k-points, spin-polarised): 42 s on 32 vCPUs (AMD EPYC).", "HSE06 single point with band energies (18 atoms, 30 k-points, bands at 4 k-points, spin-polarised): 29 s on 16 vCPUs (AMD EPYC).", "r²SCAN+U+rVV10+SOC single point with band energies (18 atoms, 6 k-points, bands at 13 k-points): 42 s on 16 vCPUs (AMD EPYC).", "Together these used 2.3 vCPU-hours."]}}